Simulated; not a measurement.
{"material": "amorphous Ge₂₇Sb₂₅S₂₄Se₂₄", "family": "selector and phase-change alloys", "design": {"base": "Ge", "second": "Sb", "second_percent": 25, "third": "S", "third_percent": 24, "fourth": "Se", "fourth_percent": 24}, "nominal_atomic_percent": {"Ge": 27.0, "S": 24.0, "Sb": 25.0, "Se": 24.0}, "method": "One cell of this glass, which learned potentials quenched from the melt and DFT then relaxed. One cell's values scatter about the glass's. The melts were cooled under a load, which was chosen to bring six trial glasses near their measured densities. So fast a quench leaves more disorder than a real glass has, and the composition may really crystallise or unmix. VASP then calculated the cells in r²SCAN+rVV10 at one k-point, without spin. A cell counts as relaxed if no force is over 0.15 eV/Å. A learned potential proposes how the ions follow a strain or a field, and directions in which it slides are pinned. That can leave one cell's modulus a fifth too high. The moduli are Voigt's averages, an upper bound. Neighbours are counted within 0.4 Å of the sum of their covalent radii but not across four-membered rings, and their means are over the atoms. The mean bond length averages each kind of bond's median. The formation energy is from the elements' crystals and molecules, whose runs had their own cutoff and k-meshes, with no correction. The electrons' responses are plain r²SCAN's. The spectrum is of independent electrons on a finer mesh, with the empty bands raised by HSE06's shift. Tauc's line is fitted where α is 100,000 to 400,000 per cm. The index is at 1550 nm, from that spectrum alone. The index leaves out the defects' absorption, below the Tauc gap or under 0.25 eV in r²SCAN. A nearly gapless cell's index can be a fifth from the others'.", "check_against_measurements": {"summary": "Against measurements on chalcogenide films and glasses, this method's mean error, and its root-mean-square error in a change, were: density 3% low and 4% (32 cases, and 1 with no value); Young's modulus 14% low and 20% (32 cases); index 7% high and 11% (18 cases); dielectric constant κ 4% high and 24% (8 cases, and 2 with no value); Tauc gap 22% low and 29% (27 cases). Over amorphous materials of all sorts, they were 1% high and 2% for 50 bond lengths, and 1% high and 13% for 53 coordination numbers. Between like materials the Tauc gap did no better than predicting no change. There were too few cases to judge dielectric constant κ. No formation energy or thermal conductivity was compared.", "properties": {"density": {"bar": "met", "least_change_taken_as_resolved": "10%"}, "Young's modulus": {"bar": "missed, with an error in a change of 20%, against a bar of 13% and 44% for predicting no change", "least_change_taken_as_resolved": "22%"}, "refractive index": {"bar": "missed, with an error in a change of 11%, against a bar of 3.5% and 22% for predicting no change", "least_change_taken_as_resolved": "13%"}, "mean bond length": {"bar": "missed, with an error in a change of 2.7% among films, against a bar of 2% and 22% for predicting no change", "least_change_taken_as_resolved": "4%"}, "mean coordination number": {"bar": "missed, with an error in a change of 13% (15% among films), against a bar of 10% and 69% for predicting no change", "least_change_taken_as_resolved": "17%"}}, "failed": {"Tauc gap, between like materials": "an error in a change of 29%, against a bar of 9% and 24% for predicting no change"}}, "atoms_in_the_cell": {"Ge": 28, "S": 25, "Sb": 26, "Se": 25}, "density_g_per_cm3": 4.494, "youngs_modulus_gpa": 26.542, "mean_coordination": 2.808, "mean_bond_length_angstrom": 2.503, "formation_energy_ev_per_atom": -0.124, "static_dielectric_constant": 17.241, "refractive_index": 3.366, "tauc_gap_ev": 0.962, "bulk_modulus_gpa": 18.723, "shear_modulus_gpa": 10.501, "electronic_dielectric_constant": 10.209, "hse06_gap_between_levels_at_gamma_ev": 1.063, "failures": [], "structure_from_the_learned_potential": {"cubic_cell_side_angstrom": 14.333, "positions_angstrom": {"Ge": [[13.029, 3.524, 7.531], [0.055, 11.802, 12.291], [13.864, 1.139, 7.681], [13.943, 8.997, 14.291], [6.867, 1.924, 5.557], [7.726, 7.066, 10.787], [7.893, 12.911, 5.586], [0.218, 1.776, 3.548], [3.398, 12.349, 14.147], [1.751, 6.166, 11.226], [10.356, 9.444, 3.891], [10.826, 3.856, 11.326], [6.73, 7.51, 0.377], [11.45, 6.313, 4.218], [1.808, 6.125, 13.757], [0.017, 13.867, 1.097], [12.015, 3.796, 0.434], [13.678, 12.096, 6.527], [8.963, 3.012, 13.921], [11.959, 11.154, 12.277], [13.08, 0.939, 10.086], [3.6, 8.339, 6.064], [4.991, 5.711, 9.007], [6.186, 13.268, 7.423], [2.37, 13.573, 4.025], [5.476, 2.165, 8.44], [13.144, 11.93, 9.009], [7.83, 11.872, 3.269]], "S": [[11.331, 3.321, 6.013], [8.691, 8.457, 14.114], [6.974, 2.949, 0.557], [0.487, 12.841, 2.998], [2.134, 4.134, 0.353], [1.191, 13.423, 13.461], [0.644, 12.496, 10.229], [8.583, 0.648, 4.862], [7.363, 3.107, 7.302], [9.819, 12.156, 6.444], [0.02, 1.714, 1.141], [12.599, 3.354, 12.579], [9.074, 2.433, 11.792], [12.372, 12.963, 0.736], [3.958, 4.748, 7.262], [0.047, 4.101, 3.854], [2.053, 4.037, 10.56], [6.057, 3.246, 3.942], [7.436, 13.351, 1.622], [2.176, 8.295, 7.84], [7.401, 10.632, 8.987], [11.527, 13.5, 9.534], [0.086, 9.791, 1.947], [3.286, 7.372, 0.621], [1.035, 9.805, 12.72]], "Sb": [[11.996, 3.788, 3.623], [5.358, 0.181, 2.374], [1.026, 7.712, 2.974], [5.641, 0.043, 11.875], [11.625, 0.141, 13.269], [13.651, 7.277, 5.319], [5.804, 6.307, 12.546], [5.144, 9.19, 12.447], [13.827, 6.129, 8.233], [5.026, 11.082, 8.465], [8.426, 8.693, 5.574], [3.514, 7.796, 9.918], [8.0, 4.033, 2.622], [2.066, 12.678, 6.574], [3.91, 3.293, 11.945], [9.373, 5.965, 5.817], [4.99, 6.068, 5.434], [12.33, 9.776, 5.76], [10.286, 0.065, 7.464], [7.754, 9.709, 11.254], [4.11, 5.177, 1.538], [10.963, 6.707, 8.223], [7.056, 10.264, 0.284], [10.36, 6.488, 11.078], [12.53, 0.066, 5.65], [10.156, 9.489, 7.768]], "Se": [[5.143, 10.169, 6.08], [7.03, 6.434, 2.631], [4.986, 0.487, 6.015], [11.678, 9.421, 13.813], [13.912, 6.62, 0.107], [12.264, 10.031, 10.185], [3.001, 5.316, 3.913], [2.413, 9.444, 4.312], [9.862, 5.144, 14.3], [3.493, 1.002, 10.842], [4.152, 0.41, 0.046], [10.946, 7.721, 2.376], [11.355, 2.701, 9.24], [13.782, 6.508, 10.879], [10.438, 1.584, 0.841], [5.972, 3.897, 10.324], [10.02, 12.508, 12.587], [7.032, 0.193, 9.296], [4.461, 12.102, 11.826], [4.16, 12.333, 3.065], [1.86, 0.752, 7.506], [7.038, 6.8, 8.454], [2.699, 1.556, 3.68], [6.564, 9.905, 2.841], [10.087, 11.447, 2.67]]}}, "structure_relaxed_by_dft": {"cubic_cell_side_angstrom": 14.337, "positions_angstrom": {"Ge": [[12.865, 3.622, 7.208], [0.143, 11.817, 12.262], [13.89, 1.349, 7.404], [13.765, 9.02, 0.023], [6.989, 1.921, 5.659], [7.703, 7.082, 10.807], [7.865, 12.814, 5.587], [0.431, 1.585, 3.759], [3.491, 12.369, 14.168], [1.647, 6.254, 11.327], [10.31, 9.379, 4.013], [10.895, 3.878, 11.25], [6.649, 7.438, 0.486], [11.185, 6.133, 4.009], [1.665, 6.156, 13.846], [0.204, 13.778, 1.152], [12.16, 3.754, 0.382], [14.149, 11.969, 6.31], [9.071, 2.997, 13.912], [12.05, 11.216, 12.05], [13.271, 1.073, 9.866], [3.382, 8.389, 6.219], [4.954, 5.716, 9.081], [6.166, 13.286, 7.431], [2.67, 13.696, 4.045], [5.582, 2.15, 8.495], [13.454, 12.016, 8.808], [7.919, 11.836, 3.202]], "S": [[10.944, 3.35, 5.937], [8.652, 8.2, 14.027], [7.061, 2.951, 0.551], [1.011, 12.636, 2.858], [2.093, 4.208, 0.561], [1.282, 13.476, 13.424], [0.9, 12.384, 10.229], [8.601, 0.568, 4.862], [7.507, 3.085, 7.429], [9.724, 12.051, 6.618], [14.309, 1.61, 1.355], [12.688, 3.361, 12.507], [9.133, 2.473, 11.77], [12.571, 12.827, 0.773], [3.902, 4.741, 7.352], [14.199, 3.829, 4.253], [1.86, 4.136, 10.548], [6.144, 3.236, 4.053], [7.654, 13.338, 1.542], [2.109, 8.278, 8.072], [6.779, 10.2, 8.825], [11.8, 13.559, 9.407], [14.115, 9.717, 2.091], [3.101, 7.481, 0.678], [1.015, 9.834, 12.955]], "Sb": [[11.857, 3.528, 3.658], [5.613, 0.29, 2.276], [0.753, 7.634, 3.104], [5.585, 0.173, 11.847], [11.941, 0.124, 13.355], [13.247, 7.119, 5.361], [5.696, 6.411, 12.471], [5.277, 9.306, 12.768], [13.567, 6.165, 8.188], [4.577, 11.378, 8.403], [8.176, 8.691, 5.519], [3.559, 7.782, 10.145], [8.124, 3.779, 2.701], [2.203, 13.33, 6.721], [3.659, 3.236, 11.915], [8.852, 5.934, 5.308], [4.863, 6.164, 5.568], [12.112, 9.652, 5.968], [10.473, 14.312, 7.332], [7.646, 9.788, 11.064], [4.012, 5.355, 1.649], [10.639, 6.259, 8.206], [7.553, 10.367, 0.059], [10.375, 6.525, 11.071], [12.723, 14.194, 5.535], [9.937, 9.027, 7.818]], "Se": [[4.774, 10.359, 6.06], [7.491, 6.259, 2.901], [5.036, 0.628, 6.117], [11.582, 9.517, 13.605], [13.743, 6.629, 0.172], [12.331, 10.173, 9.928], [2.916, 5.37, 4.029], [2.08, 9.38, 4.485], [9.991, 5.078, 0.112], [3.376, 0.983, 10.74], [4.196, 0.448, 0.047], [10.873, 7.778, 2.332], [11.391, 2.694, 9.189], [13.799, 6.912, 10.89], [10.553, 1.507, 0.794], [5.841, 3.93, 10.485], [10.218, 12.719, 12.453], [7.066, 0.077, 9.374], [4.645, 12.138, 11.885], [4.544, 12.474, 3.196], [1.89, 1.552, 7.104], [7.062, 6.626, 8.474], [2.948, 1.626, 3.44], [6.704, 9.868, 2.509], [10.228, 11.449, 2.823]]}}, "run_times": ["melt and quench on a learned NEP in LAMMPS, and an anneal on PET-MAD-S 1.6, 6 runs (96 to 104 atoms): 989 to 1,549 s each on 4 vCPUs (AMD EPYC).", "r²SCAN+rVV10 relaxation in VASP, 6 runs (96 to 104 atoms): 461 to 2,947 s each on 16 vCPUs (AMD EPYC, Intel Xeon).", "r²SCAN response to a field in VASP, 4 runs (96 to 104 atoms): 1,153 to 3,457 s each on 16 vCPUs (AMD EPYC, Intel Xeon).", "r²SCAN+rVV10 force constants in VASP, 4 runs (96 to 104 atoms): 449 to 819 s each on 16 vCPUs (AMD EPYC, Intel Xeon).", "r²SCAN+rVV10 elastic constants in VASP, 6 runs (96 to 104 atoms): 638 to 1,421 s each on 16 vCPUs (AMD EPYC, Intel Xeon).", "HSE06 levels in VASP, 4 runs (96 to 104 atoms): 177 to 248 s each on 16 vCPUs (AMD EPYC, Intel Xeon).", "r²SCAN optical spectrum in VASP, 4 runs (96 to 104 atoms): 375 to 641 s each on 16 vCPUs (AMD EPYC, Intel Xeon)."]}